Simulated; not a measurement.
{"formula": "NaBaPO4", "space_group": "P3m1", "property": "band gap", "method": {"name": "HSE06, without phonons or spin–orbit coupling, but for the values that name the coupling", "program": "dft"}, "caution": "The crystal's structure or ground state is in some doubt; see the notes after the results.", "structure": {"cell": {"a": 5.598, "c": 7.278}, "sites": [["Na", "1a", 0, 0, 0], ["Na", "1b", "1/3", "2/3", 0.1913], ["Ba", "1a", 0, 0, 0.4826], ["Ba", "1c", "2/3", "1/3", 0.8419], ["P", "1b", "1/3", "2/3", 0.7089], ["P", "1c", "2/3", "1/3", 0.2739], ["O", "1b", "1/3", "2/3", 0.4994], ["O", "1c", "2/3", "1/3", 0.4844], ["O", "3d", 0.1838, 0.8162, 0.7853], ["O", "3d", 0.8153, 0.1847, 0.1958]], "relaxed_in": "r²SCAN", "starting_structure": "a calculated one from the Materials Project"}, "values": {"band_gap_eV": 6.49, "gap_type": "direct", "valence_top_at": "Γ", "conduction_bottom_at": "Γ", "least_direct_gap_eV": 6.49, "band_gap_with_spin_orbit_eV": 6.5}, "ground_state": {"method": "r²SCAN", "program": "dft", "energy_above_hull_meV_per_atom": 0, "band_gap_eV": 5.5, "magnetic_order": "none"}, "notes_on_the_results": {"notes": ["The gap with spin–orbit coupling is HSE06's, plus the 0.01 eV that the coupling adds to the gap in r²SCAN on this structure.", "The remaining notes are on the crystal's structure and ground state.", "Learned potentials relaxed some other structures of this formula and put them higher, and DFT didn't calculate them, so one may still be lower."], "on_the_method": {"known_error": "In our tests on 19 crystals other than halides to which it gave over 6 eV, HSE06 missed the measured gap, mostly an edge of absorption, by 0.65 eV on average, and was usually too narrow."}}, "run_times": {"this_property": ["HSE06 single point with band energies (14 atoms, 36 k-points, bands at 3 k-points): 31 s on 16 vCPUs (Intel Xeon).", "r²SCAN+SOC single point with band energies (14 atoms, 4×4×4 k-mesh, with a search for the band edges over many further k-points): 11 s on 16 vCPUs (AMD EPYC).", "Together these used 11 vCPU-minutes.", "Of these, the runs added for a study of the band edges with spin–orbit coupling (methods run: r²SCAN+SOC) used 2.9 vCPU-minutes.", "A calculation may also rest on runs that weren't added for it."]}}